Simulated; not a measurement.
{"formula": "Cu3Ag17", "space_group": "P1", "property": "electric field gradients and quadrupole couplings", "method": {"name": "r²SCAN", "program": "dft", "known_error": "In our tests on 74 crystals, 83 quadrupole couplings of various elements lay typically 10% from the measured ones, and within 25% four times in five, though small ones can be far off."}, "caution": "Some of these results are doubtful; see the notes after them.", "structure": {"cell": {"a": 6.389, "b": 7.528, "c": 7.584, "alpha": 84.71, "beta": 65.16, "gamma": 89.45}, "sites": [["Cu", "1a", 0, 0, 0], ["Cu", "1a", 0.0985, 0.0964, 0.6291], ["Cu", "1a", 0.4223, 0.9541, 0.7176], ["Ag", "1a", 0.0389, 0.553, 0.3168], ["Ag", "1a", 0.14, 0.658, 0.9115], ["Ag", "1a", 0.1889, 0.1979, 0.2264], ["Ag", "1a", 0.2398, 0.7617, 0.5139], ["Ag", "1a", 0.2879, 0.2844, 0.8212], ["Ag", "1a", 0.3345, 0.8584, 0.1022], ["Ag", "1a", 0.3902, 0.4001, 0.4219], ["Ag", "1a", 0.4911, 0.4996, 0.0157], ["Ag", "1a", 0.5375, 0.0523, 0.3255], ["Ag", "1a", 0.5859, 0.6067, 0.6173], ["Ag", "1a", 0.6536, 0.1468, 0.9192], ["Ag", "1a", 0.6931, 0.7099, 0.2068], ["Ag", "1a", 0.7421, 0.2433, 0.5293], ["Ag", "1a", 0.7898, 0.8115, 0.8073], ["Ag", "1a", 0.8449, 0.3455, 0.1201], ["Ag", "1a", 0.8881, 0.9055, 0.412], ["Ag", "1a", 0.9452, 0.4491, 0.7162]], "relaxed_in": "r²SCAN", "starting_structure": "a calculated one from the Open Quantum Materials Database"}, "values": {"sites": null}, "ground_state": {"method": "r²SCAN", "program": "dft", "energy_above_hull_meV_per_atom": 54, "magnetic_order": "none"}, "notes_on_the_results": {"notes": ["The gradients are for atoms at rest. Vzz is the tensor's principal value of largest size, in 10²¹ V/m², and η its asymmetry. C_Q is the size of eQVzz/h, for ⁶³Cu, which has spin 3/2 and Q = −220 mb (Stone, IAEA, INDC(NDS)-0833, 2021). A site's number counts its element's sites in the structure's order. None is given as a value, since a gradient at Cu didn't settle.", "The gradient at Cu1 didn't settle, since its Vzz of about +0.34 changes by 0.17 on a coarser mesh of k-points.", "The gradient at Cu2 didn't settle, since its Vzz of about +0.20 changes by 0.15 on a coarser mesh of k-points.", "The gradient at Cu3 didn't settle, since its Vzz of about +0.17 changes by 0.15 on a coarser mesh of k-points.", "Vzz at other sites: Ag1 +0.48, Ag2 +0.36, Ag3 +0.36, Ag4 −0.45, Ag5 −0.56, Ag6 +0.53, Ag7 +0.34, Ag8 −0.38, Ag9 −0.32, Ag10 −0.36 (with η = 1.00, so of unsure sign), Ag11 +0.31 (with η = 0.84, so of unsure sign), Ag12 −0.44, Ag13 +0.72, Ag14 +0.66, Ag15 −0.46 (with η = 0.85, so of unsure sign), Ag16 +0.36, Ag17 +0.44. Vzz at Ag is unsure, since it changes much with the k-points.", "At another element's site that isn't called unsure, a coarser mesh of k-points may change the gradient by up to a quarter, or by 0.04 × 10²¹ V/m² where it is small."]}, "run_times": {"this_property": ["r²SCAN single point with electric field gradients, 2 runs (20 atoms): 3.8 min (320 k-points) and 5.1 min (630 k-points) on 16 vCPUs (Intel Xeon)."]}}